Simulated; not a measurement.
{"formula": "CuZn2InSe4", "space_group": "I-42m", "property": "surface energy and band edges", "of": {"face": "(1 0 1)", "termination": "half a plane of Cu, with Se at 0.55 Å beneath it as cut"}, "method": {"name": "r²SCAN on a slab, with HSE06 for the band edges that are marked so", "program": "dft", "known_error": "In our tests on ten faces, ionisation energies were on average 0.4 eV off in HSE06 and 0.8 in r²SCAN, and up to 1.1 and 1.7 too low (MgO), and seven faces' affinities 0.3 and 0.4 eV off on average, and up to 0.9 and 1.2; the surface energy is untested."}, "notes": ["The cut leaves half of one plane on each side, and a face that ends in a whole plane can have very different values.", "The cut breaks 5.4 Cu–Se (2.41 Å) and 5.4 Zn–Se (2.47 Å) bonds per nm², for the two new faces together.", "The slab is bare and stoichiometric. A learned potential (PET-OMat) chose its cut and starting positions, from which r²SCAN relaxed it, with its middle held. A reconstruction may have been missed.", "The remaining notes are on the crystal's structure and ground state.", "r²SCAN puts Cu's and Ag's filled d levels too high, so such a compound's gap is typically 0.6 to 1.1 eV too narrow, and can close."], "caution": "Some of these results are doubtful; see the notes after them.", "values": {"surface_energy_J_per_m2": 0.49, "ionisation_energy_eV": 5.33, "electron_affinity_eV": 4.63, "ionisation_energy_hse06_eV": 5.85, "electron_affinity_hse06_eV": 4.41, "gap_at_face_eV": 0.71, "tensile_surface_stress_averaged_over_directions_N_per_m": -0.1, "outer_atoms_move_out_from_slab_middle_A": {"Cu": -0.94}}, "structure": {"cell": {"a": 5.735, "c": 11.497}, "sites": [["Cu", "2a", 0, 0, 0], ["Zn", "4d", 0, 0.5, 0.25], ["In", "2b", 0, 0, 0.5], ["Se", "8i", 0.2356, 0.2356, 0.1284]], "relaxed_in": "r²SCAN", "starting_structure": "a calculated one from the Materials Project", "slab": {"atoms": 64, "thickness_A": 20.5, "surface_cell": {"a": 5.73, "b": 12.85, "gamma": 90.0}}}, "ground_state": {"method": "r²SCAN", "program": "dft", "energy_above_hull_meV_per_atom": 5, "magnetic_order": "none"}, "notes_on_the_results": {"notes": ["Relaxing moves Cu atoms by up to 1.1 Å, so the values are of a face that has rearranged, and may no longer end as it was cut."]}, "run_times": {"this_property": ["The learned potential PET-OMat, first guess at the structure, which DFT may not use (8 atoms): 7 s on 4 vCPUs (Intel Xeon).", "The learned potential PET-OMat, screening and relaxations of candidate slabs, 3 runs (at most 128 atoms): from 95 s (1 face) to 9.1 min (13 faces) on 16 vCPUs (AMD EPYC), summing to 12 min.", "r²SCAN single point, 6 runs (cell with vacuum): from 29 s (40 atoms, 16 k-points) to 92 s (64 atoms, 15 k-points) on 16 vCPUs, summing to 6.0 min.", "r²SCAN single point, 7 runs: from 21 s (8 atoms, 144 k-points) to 69 s (16 atoms, 105 k-points) on 4 vCPUs (AMD EPYC), summing to 5.1 min.", "r²SCAN relaxation in a fixed cell, 6 runs (cell with vacuum): from 27 s (24 atoms, 16 k-points, 4 steps) to 2.6 min (64 atoms, 8 k-points, 4 steps) on 16 vCPUs, summing to 6.3 min.", "r²SCAN single point with band energies, 3 runs (cell with vacuum): from 61 s (40 atoms, 16 k-points, bands at 13 k-points) to 2.8 min (64 atoms, 15 k-points, bands at 18 k-points) on 16 vCPUs, summing to 4.9 min.", "r²SCAN single point with band energies, 2 runs (8 atoms, bands at 1 k-point): 11 s (75 k-points) and 12 s (5×5×5 k-mesh) on 4 vCPUs (AMD EPYC).", "HSE06 single point (8 atoms, 75 k-points): 20 s on 16 vCPUs (AMD EPYC).", "HSE06 single point, 2 runs (24 atoms, 9 k-points, cell with vacuum): 6.8 to 12 min each on 16 vCPUs.", "HSE06 single point (48 atoms, 6 k-points, cell with vacuum): 52 min on 32 vCPUs (AMD EPYC).", "Together these used 41 vCPU-hours.", "These runs were for 3 cuts of its faces together."]}}